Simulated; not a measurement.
{"formula": "Cu3SeS", "space_group": "P6_3mc", "property": "optical response and colour of a metal", "method": {"name": "r²SCAN", "program": "dft", "known_error": "In our tests on 21 metals, its reflectance near 633 nm missed the measured one by 4 percentage points in the median, but by 19 to 28 in copper, TiN and AuAl₂, and in an earlier test by 38 in VN."}, "notes": ["The spectrum is that of independent particles, without local fields or spin–orbit coupling. The free electrons' damping isn't calculated, but taken as 0.1 eV. The transitions between bands are smeared by 0.1 eV, and their lifetimes, which would smooth peaks and dips, are left out.", "A reflectance is a flat surface's at normal incidence, and the colour is that of its mirror reflection in daylight. They and ε are means over polarisations. The film is free-standing and has that mean ε, and the sunlight is AM1.5G. The sphere is far smaller than the wavelength, and a value for a range is a mean over photon energy. The dip is the lowest clear local minimum from 390 to 750 nm, and its place is only rough.", "r²SCAN puts the filled d bands of Cu too high, so any transitions from them begin too low, in a true metal by some tenths of an eV.", "The lowest plasmon is taken as the first energy at which ε₁ rises through zero with an ε₂ under 2, or under 5 if that zero is sharp. The strongest peak of energy loss can lie far higher."], "structure": {"cell": {"a": 3.84, "c": 13.228}, "sites": [["Cu", "2a", 0, 0, 0], ["Cu", "2b", "1/3", "2/3", 0.1253], ["Cu", "2b", "1/3", "2/3", 0.7864], ["Se", "2a", 0, 0, 0.2068], ["S", "2b", "1/3", "2/3", 0.9543]], "relaxed_in": "r²SCAN", "starting_structure": "a calculated one from the Alexandria database"}, "values": {"unscreened_plasma_energy_of_free_electrons_eV": 3.38, "least_unscreened_plasma_energy_over_polarisations_eV": 3.1, "polarisation_of_plasmon_and_onset": "across c", "lowest_plasmon_eV": 1.71, "interband_onset_eV": null, "width_of_clear_window_above_plasmon_eV": 0.29, "reflectance_percent": {"450 nm": 24, "550 nm": 21, "633 nm": 13, "650 nm": 11}, "permittivity_at_633_nm": {"ε1": 4.3, "ε2": 0.95}, "dip_in_reflectance": {"wavelength_nm": 700, "reflectance_percent": 5}, "interband_ε2": {"0.5 eV": 26, "0.75 eV": 15, "1 eV": 9.3, "1.25 eV": 2.9, "1.5 eV": 0.93, "2 eV": 0.93, "3 eV": 4.6, "5 eV": 6.6}, "colour_CIELAB": {"L*": 52, "a*": -10, "b*": -7, "C*": 13}, "sunlight_absorbed_by_an_opaque_piece_percent": 58, "daylight_through_a_10_nm_film_percent": 73, "width_of_hyperbolic_range_eV": 0.13, "absorption_of_a_small_sphere_in_water_um2_per_um3": {"400 to 700 nm": 7.7, "700 to 1350 nm": 24}, "mean_interband_ε2_from_800_to_2500_nm": 8.9}, "ground_state": {"method": "r²SCAN", "program": "dft", "energy_above_hull_meV_per_atom": 51, "magnetic_order": "none"}, "notes_on_the_results": {"notes": ["The free electrons' plasma energy is 3.38 eV (3.5 across c and 3.1 along c). The plasmon is given for light polarised across c, where the crystal conducts best. With the transitions between bands, the lowest plasmon lies at 1.71 eV, where that polarisation's ε₁ rises through zero and ε₂, with the free electrons' part, is 0.70. By axis, the lowest plasmons are: 1.71 eV across c and 1.47 eV along c.", "Up to 8 eV, the mean ε₂ of the transitions between bands has local peaks of 8.3 at 3.9 eV and 8.0 at 5.4 eV. For light polarised across c, the ε₂ of the transitions between bands is already over 1 at 0.3 eV, the lowest energy that is looked at, so no onset is given. But it falls under 1 higher up. Counting only energies below 5 eV, it stays there longest from 1.54 eV, and that stretch ends at 2.00 eV. It stays under 1 from the plasmon up to 2.00 eV, which is a clear window of 0.29 eV.", "At 633 nm, depending on the polarisation, it reflects 10% across c and 18% along c, a contrast of 8 points.", "Between 0.5 and 5 eV, a small sphere of it in water absorbs with its most prominent peak at 1.51 eV, where its cross-section for each volume is 72 μm² per μm³ and ε is −3.3 + 1.5i for the polarisation that absorbs most. The sphere's plasmon needs ε₁ near −3.5 and a small ε₂.", "From 1.52 eV to 1.65 eV the crystal is hyperbolic: ε₁ is negative for one polarisation and positive for another, and in both larger in size than ε₂. The loss matters least at 1.55 eV, where ε is −2.6 + 1.3i across c and 1.2 + 0.51i along c. Its lower end is set by the positive ε₁, and just beyond it ε is 0.61 + 0.61i along c. Its upper end is set by the negative ε₁, and just beyond it ε is −0.71 + 0.83i across c."]}, "run_times": {"this_property": ["r²SCAN single point with independent-particle optics (10 atoms, 484 k-points, 131 bands, k·p interpolation between the k-points): 96 s on 4 vCPUs (AMD EPYC)."]}}